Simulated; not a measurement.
{"formula": "Mg2In2Bi", "space_group": "P-1", "property": "orbital make-up of the electronic states", "method": {"name": "r²SCAN+rVV10, with Löwdin's projections of the states", "program": "our DFT code", "known_error": "In our tests on 61 crystals, our DFT code and VASP agreed within 0.05 eV on a centre and 1 point on a share nine times in ten, but another choice of orbitals often changes a share by 10 to 60% of itself, and typically moves a centre by 0.1 eV, or by 0.3 for an early metal's d and 0.7 for a metal's p."}, "notes": ["Our DFT code projects the states on free atoms' orbitals, made orthogonal by Löwdin's method, and our own script averages over energy, so counts and shares are approximate.", "A shell's centre is the mean energy of the middle 80% of its filled states, over all its element's atoms, and its marks are the means around their 10% and 90% points. Its count includes its share of the bonds, so a formally empty shell has one too.", "Energies are from the Fermi level, and states are counted down to −17 eV. A shell may have gaps between its marks, so its centre is a mean and needn't be a level. Weight in a distant band can pull a mark far out, and the centre too.", "Densities of states are of both spins, and are converged to about 5%, except beside narrow peaks and in dips. Those at the Fermi level are averaged over about 0.1 eV, so beside a steep edge they take in its tail.", "The rest of the states lies in shells that aren't named, such as most elements' outer s, or in no orbital, as between the atoms. Most metals' empty p shells aren't projected on, so their neighbours' counts and shares take in part of that weight.", "These states are calculated without spin–orbit coupling, which would split Bi 6p and In 5p.", "The remaining notes are on the crystal's structure and ground state.", "The crystal's structure is within 0.1 Å of space group C2/m."], "structure": {"cell": {"a": 4.406, "b": 5.441, "c": 6.104, "alpha": 76.38, "beta": 69.03, "gamma": 66.36}, "sites": [["Mg", "2i", 0.4041, 0.4005, 0.7919], ["In", "2i", 0.1922, 0.2057, 0.4084], ["Bi", "1a", 0, 0, 0]], "relaxed_in": "r²SCAN+rVV10", "starting_structure": "a calculated one from the Alexandria database"}, "values": {"filled_shells": {"In 5s": {"electrons_per_atom": 1.5, "centre_eV": -5.07, "lower_mark_eV": -7.9, "upper_mark_eV": -1.1}, "In 5p": {"electrons_per_atom": 2.3, "centre_eV": -3.29, "lower_mark_eV": null, "upper_mark_eV": -0.6}, "Bi 6s": {"electrons_per_atom": 1.9, "centre_eV": -11.02, "lower_mark_eV": -12.0, "upper_mark_eV": -4.6}, "Bi 6p": {"electrons_per_atom": 3.7, "centre_eV": -3.08, "lower_mark_eV": -6.2, "upper_mark_eV": -0.8}}, "states_at_the_fermi_level_per_eV_per_atom": 0.4, "mean_states_per_eV_per_atom_in_ranges_from_the_fermi_level": {"−1.5 to 0 eV": 0.38, "−0.3 to 0 eV": 0.41, "0 to 0.3 eV": 0.4, "0 to 1.5 eV": 0.45}, "shares_at_the_fermi_level_percent": {"In 5p": 39, "Bi 6p": 23, "In 5s": 13, "Bi 6s": 2, "the rest": 24}, "states_at_the_fermi_level_per_eV_per_atom_of_its_element": {"In 5s": 0.12, "In 5p": 0.39, "Bi 6s": 0.031, "Bi 6p": 0.45}}, "ground_state": {"method": "r²SCAN+rVV10", "program": "our DFT code", "energy_above_hull_meV_per_atom": 129, "magnetic_order": "none"}, "notes_on_the_results": {"notes": ["Part of In 5p lies far down, among the s bands, which pull its lower mark down to −8.3 eV, so that isn't given as a value.", "Within 1.5 eV of the Fermi level the density of states, per eV and atom and averaged over about 0.1 eV, is highest (0.50) at +1.35 eV. Within 1.5 eV of the Fermi level it is lowest (0.33) at −1.00 eV."]}, "run_times": {"this_property": ["Our DFT code, r²SCAN+rVV10 single point with density of states (5 atoms, 441 k-points, 2,652-point k-mesh for the density of states): 31 s on 16 vCPUs (AMD EPYC)."]}}